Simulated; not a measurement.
{"formula": "CoNb4Se8", "space_group": "P6_3/mmc", "property": "relaxed structure and formation energy", "method": {"name": "r²SCAN", "program": "dft", "known_error": "On magnetic metals in our tests, it missed measured formation enthalpies by 0.08 eV per atom and volumes by 2% on average. Its competing phases and elements may have used any of our builds. Put on one zero, their energies agreed within 0.13 meV per atom in nine of ten, but about one magnetic run in fifty ended in another state."}, "notes": ["A learned potential took the relaxation's first steps, and DFT finished it. No distortion of lower symmetry was looked for, except any that an order of spins or orbitals brings, so the crystal may be unstable against one.", "The hull is built from a list of measured and predicted phases of these elements, in the same method. Most of those were relaxed by a learned potential and then loosely by DFT, which in a few left the potential's cell as it was.", "In our tests the cohesive energies of 22 transition metals missed by 0.4 eV per atom on average, and a compound carries its elements' errors in proportion.", "The states at the Fermi level are averaged over about 0.1 eV.", "A label such as Nb1 counts that element's sites, in the structure's order.", "Our list of phases has no other structure of this formula, so none was compared.", "The relaxed crystal is itself among the listed phases, one from the Materials Project.", "Without a U, r²SCAN can turn an insulating sulfide or selenide with moments into a metal, as r²SCAN did GaV₄S₈ in our tests, though most such metals had no gap in HSE06 either.", "r²SCAN can give a metal moments that are too large, or that the real one lacks, and can choose the wrong order."], "structure": {"cell": {"a": 6.977, "c": 12.615}, "sites": [["Co", "2a", 0, 0, 0], ["Nb", "2b", 0, 0, 0.25], ["Nb", "6h", 0.4901, 0.9802, 0.25], ["Se", "4f", "1/3", "2/3", 0.1127], ["Se", "12k", 0.1678, 0.3356, 0.6205]], "relaxed_in": "r²SCAN", "before_relaxation": {"source": "a calculated one from the Materials Project", "space_group": "P6_3/mmc", "cell": {"a": 6.996, "c": 12.605}, "sites": [["Co", "2a", 0, 0, 0], ["Nb", "2b", 0, 0, 0.25], ["Nb", "6h", 0.49, 0.98, 0.25], ["Se", "4f", "1/3", "2/3", 0.1121], ["Se", "12k", 0.1678, 0.3356, 0.62]]}}, "values": {"formation_energy_eV_per_atom": -0.957, "energy_above_hull_meV_per_atom": 0, "cohesive_energy_eV_per_atom": 4.85, "band_gap_eV": 0.0, "states_at_fermi_level_per_eV_per_atom": 0.31, "unenhanced_sommerfeld_coefficient_mJ_per_K2_per_mol_of_atoms": 0.72, "density_g_per_cm3": 6.63, "volume_Å3_per_atom": 20.45, "magnetic_order": "antiferromagnetic", "kind_of_order_is_decided_in_this_method": true, "net_moment_μB_per_formula_unit": 0.0, "dimensions_of_bonding": 3, "is_polar": false, "nearest_neighbours_Å": {"Co–Se": 2.53, "Nb–Se": 2.57}, "neighbours": {"Co": "6 Se at 2.53 Å and 2 Nb at 3.15 Å [CoSe₆ octahedron]", "Nb1": "6 Se at 2.60 Å, 2 Co at 3.15 Å and 6 Nb at 3.49 Å [NbSe₆ trigonal prism]", "Nb2": "6 Se (2 at 2.57 and 4 at 2.64 Å) and 4 Nb (2 at 3.28 and 2 at 3.49 Å) [NbSe₆ trigonal prism]", "Se1": "3 Nb at 2.57 Å", "Se2": "1 Co at 2.53 Å and 3 Nb (1 at 2.60 and 2 at 2.64 Å)"}, "lowest_mixture_of_other_formulas": [{"formula": "CoNb3Se6", "space_group": "P6_322", "share_of_atoms": 0.769, "formation_energy_eV_per_atom": -0.931, "structure_is_from": "the Materials Project"}, {"formula": "NbSe2", "space_group": "P6_3/mmc", "share_of_atoms": 0.231, "formation_energy_eV_per_atom": -1.006, "structure_is_from": "the Materials Project"}], "energy_above_that_mixture_meV_per_atom": -9}, "notes_on_the_results": {"notes": ["Through its 6 Se, Co shares faces with 2 Nb, and corners with 12 Nb. Through its 6 Se, Nb1 shares faces with 2 Co, and edges with 6 Nb. Through its 6 Se, Nb2 shares edges with 6 Nb, and corners with 4 Co.", "The formation energy is relative to ferromagnetic fcc Co (lower in r²SCAN than its usual form), bcc Nb and trigonal Se."]}, "run_times": {"relaxation_and_ground_state": ["The learned potential PET-OMat, first guess at the structure, which DFT may not use (26 atoms): 9 s on 4 vCPUs (Intel Xeon).", "r²SCAN single point, 15 runs: from 25 s (26 atoms, 32 k-points, spin-polarised) to 8.5 min (52 atoms, 72 k-points, spin-polarised, light settings) on 4 vCPUs, summing to 38 min.", "r²SCAN single point (26 atoms, 196 k-points, spin-polarised): 25 s on 16 vCPUs (AMD EPYC).", "r²SCAN relaxation (26 atoms, 108 k-points, spin-polarised, 6 steps): 2.6 min on 4 vCPUs (Intel Xeon 6975P-C).", "r²SCAN relaxation, 3 runs (26 atoms, spin-polarised): from 4 s (81 k-points, 5 steps) to 7 s (96 k-points, 8 steps) on one H100 GPU, summing to 18 s.", "r²SCAN relaxation, 2 runs (26 atoms, spin-polarised): 61 s (180 k-points, 4 steps) and 70 s (96 k-points, 7 steps) on 16 vCPUs (AMD EPYC).", "r²SCAN single point with band energies (26 atoms, 196 k-points, bands at 82 k-points, spin-polarised): 84 s on 16 vCPUs (AMD EPYC).", "Together these used 3.8 vCPU-hours and 18 s of an H100."]}}